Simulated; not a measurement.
{"formula": "LaMg3Zn", "space_group": "P2_1/m", "property": "optical response and colour of a metal", "method": {"name": "r²SCAN", "program": "dft", "known_error": "In our tests on 21 metals, its reflectance near 633 nm missed the measured one by 4 percentage points in the median, but by 19 to 28 in copper, TiN and AuAl₂, and in an earlier test by 38 in VN."}, "notes": ["The spectrum is that of independent particles, without local fields or spin–orbit coupling. The free electrons' damping isn't calculated, but taken as 0.1 eV. The transitions between bands are smeared by 0.1 eV, and their lifetimes, which would smooth peaks and dips, are left out.", "A reflectance is a flat surface's at normal incidence, and the colour is that of its mirror reflection in daylight. They and ε are means over polarisations. The film is free-standing and has that mean ε, and the sunlight is AM1.5G. The sphere is far smaller than the wavelength, and a value for a range is a mean over photon energy.", "r²SCAN misplaces the f levels of La, so the transitions from or to them are unreliable.", "The lowest plasmon is taken as the first energy at which ε₁ rises through zero with an ε₂ under 2, or under 5 if that zero is sharp. The strongest peak of energy loss can lie far higher. Over 8 eV ε₁ often grazes zero, so the plasmon can be many eV wide, and another zero could have counted. Its energy hasn't been tested against measurement."], "values": {"unscreened_plasma_energy_of_free_electrons_eV": 3.1, "least_unscreened_plasma_energy_over_polarisations_eV": 2.53, "polarisation_of_plasmon_and_onset": "in the direction in which the crystal conducts best", "lowest_plasmon_eV": 11.09, "interband_onset_eV": null, "reflectance_percent": {"450 nm": 65, "550 nm": 68, "633 nm": 68, "650 nm": 68}, "permittivity_at_633_nm": {"ε1": -13, "ε2": 21}, "interband_ε2": {"0.5 eV": 105, "0.75 eV": 72, "1 eV": 50, "1.25 eV": 35, "1.5 eV": 29, "2 eV": 20, "3 eV": 9.4, "5 eV": 2.9}, "plasmonic_quality_−ε1/ε2_at_633_nm": 0.6, "colour_CIELAB": {"L*": 86, "a*": -1, "b*": 3, "C*": 3}, "sunlight_absorbed_by_an_opaque_piece_percent": 31, "daylight_through_a_10_nm_film_percent": 24, "width_of_hyperbolic_range_eV": 0.0, "absorption_of_a_small_sphere_in_water_um2_per_um3": {"400 to 700 nm": 17, "700 to 1350 nm": 4.0}, "mean_interband_ε2_from_800_to_2500_nm": 55}, "structure": {"cell": {"a": 5.969, "b": 5.981, "c": 7.494, "beta": 112.8}, "sites": [["La", "2e", 0.209, 0.25, 0.1258], ["Mg", "2e", 0.6628, 0.25, 0.6089], ["Mg", "4f", 0.2135, 0.0057, 0.693], ["Zn", "2e", 0.6256, 0.25, 0.9624]], "relaxed_in": "r²SCAN", "starting_structure": "a calculated one from the Alexandria database"}, "ground_state": {"method": "r²SCAN", "program": "dft", "energy_above_hull_meV_per_atom": 72, "magnetic_order": "none"}, "notes_on_the_results": {"notes": ["The free electrons' plasma energy is 3.10 eV (3.4 along b, 3.3 at 4° from a and 2.5 nearly perpendicular to the ab plane). The plasmon is given for light polarised in the direction in which the crystal conducts best. With the transitions between bands, the lowest plasmon lies at 11.09 eV, where that polarisation's ε₁ rises through zero and ε₂, with the free electrons' part, is 0.22.", "For light polarised in the direction in which the crystal conducts best, the ε₂ of the transitions between bands is already over 1 at 0.3 eV, the lowest energy that is looked at, so no onset is given. A clear window, in which it stays under 1 just above the plasmon, is looked for only where the plasmon lies under 5 eV.", "At 633 nm, by axis, ε is −18 + 20i along b, −12 + 20i at 11° from a and −7.6 + 23i at 12° from c. Depending on the polarisation, the reflectance runs from 63 to 74%, a contrast of 11 points.", "The absorption of a small sphere of it in water has no strong, clear peak between 0.5 and 5 eV, but rises to 179 μm² per μm³ by 5 eV. The sphere's plasmon needs ε₁ near −3.5 and a small ε₂.", "From 0.3 eV, the lowest energy that is looked at, to 0.58 eV, ε₁ is negative for one polarisation and positive for another. But to count as hyperbolic it has to be larger in size than ε₂ in both, and no such range is 0.05 eV wide. Within that stretch it comes nearest at 0.42 eV, where ε is −40 + 148i along b and 9.8 + 107i perpendicular to the ab plane."]}, "run_times": {"this_property": ["r²SCAN single point with independent-particle optics (10 atoms, 252 k-points, 126-point k-mesh for the optics, 147 bands, k·p interpolation between the k-points): 37 s on 16 vCPUs (AMD EPYC)."]}}